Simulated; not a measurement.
{"formula": "FeNi2Ir3", "space_group": "C2/m", "property": "magnetocrystalline anisotropy and orbital moments", "method": {"name": "r²SCAN with spin–orbit coupling, in the projected form, by second variation, summed by tetrahedra", "program": "dft", "known_error": "On 20 ferromagnetic metals in our tests, given their measured structures and orders, it had the measured easy direction for 16 and the anisotropy constant within a factor of two for 10, but another order can reverse its sign. r²SCAN has no unique form for spins that can tilt. On 60 random magnets with small cells, in the DFT code but with smearing, older PAW data and coarser k-meshes, the spin–orbit part in its multicollinear form, which we trust less, differed from the projected form's by a median of 21%, and had the other sign for 6. In the projected form, second variation came within 10% of self-consistent runs for 56 of the 58 of those that had both."}, "notes": ["With so heavy an element, second variation can be a third off a self-consistent result.", "The anisotropy is for 0 K, and includes the dipolar energy. We haven't tested the orbital moments against measurements.", "An element's sites are numbered as they come in the structure.", "The remaining notes are on the crystal's structure and ground state.", "r²SCAN puts the magnetic metals Cr, Fe and Co too low in energy beside many of their compounds, so one that has been made can seem unstable, most of all where that element is among its competing phases.", "r²SCAN can give a metal moments that are too large, or that the real one lacks, and can choose the wrong order."], "structure": {"cell": {"a": 11.356, "b": 2.67, "c": 5.188, "beta": 100.8}, "sites": [["Fe", "2a", 0, 0, 0], ["Ni", "4i", 0.3348, 0, 0.6662], ["Ir", "2c", 0, 0, 0.5], ["Ir", "4i", 0.3319, 0, 0.1664]], "relaxed_in": "r²SCAN", "starting_structure": "a calculated one from the Alexandria database"}, "values": {"anisotropy_constant_MJ_per_m3": 3.74, "anisotropy_energy_meV_per_magnetic_atom": 0.6, "easy_axis": "[−0.23 0 1]", "hard_axis": "[0.72 0 1]", "direction_is_clear_of_the_k_point_error": true, "orbital_moments_μB": {"spins along [−0.23 0 1]": {"Fe": 0.081, "Ni": 0.04, "Ir2": -0.006}, "spins along b": {"Fe": 0.08, "Ni": 0.007, "Ir2": -0.013}}}, "ground_state": {"method": "r²SCAN", "program": "dft", "energy_above_hull_meV_per_atom": 39, "magnetic_order": "antiferromagnetic"}, "notes_on_the_results": {"notes": ["In the calculated order, spins are parallel out to 2.69 Å, and opposed in all of the Ni–Ni pairs at 4.41 Å and in all of the Fe–Ni pairs at 4.44 Å. The real crystal's pattern can be another.", "Spin–orbit coupling is added to the collinear state by second variation. In r²SCAN the spin moments within atomic spheres are Fe ±3.19, Ni ±0.70, Ir2 ±0.03 μB. The magnetic atoms are taken to be those of Fe and Ni.", "The easiest direction is [−0.23 0 1]. Spins along b cost 0.60 meV per magnetic atom more, and along [0.72 0 1], the hardest, 0.77. The barrier between the first two is K = 3.74 MJ/m³, to within about 0.09 from the k-points and how they are summed.", "In meV per magnetic atom, the energy along b less that along [−0.23 0 1] is made of +0.63 from spin–orbit coupling in second variation with smearing, +0.03 from removing the smearing and −0.06 from the dipolar fields between the atoms (without a sample's shape). Half the change in each element's spin–orbit energy is Fe −0.07, Ni +0.25, Ir +0.28. That splits what two elements cause together equally between them, and would add up to the first part if second order were exact.", "Orbital moments are means over a site's atoms, projected on orthogonalised (Löwdin) atomic orbitals, in second variation, and positive where parallel to the atom's spin.", "The dipolar part is summed over the spin density of the run without spin–orbit coupling. It leaves out each atom's field on itself, taking an atom to be all the points that lie nearest to it.", "In its projected form, r²SCAN sees the spin density only along the direction that is being tested, so a tilt of the spins away from that direction has no exchange field.", "The finest k-mesh has 8,100 points. The directions' energies are summed on it by tetrahedra, which have no smearing but converge more slowly with the k-mesh. The density, the spin and orbital moments and the elements' shares have a Gaussian smearing of 0.1 eV. The PAW data and the cutoff, of 627 eV, are the defaults of the DFT code."]}, "run_times": {"this_property": ["r²SCAN single point (12 atoms, 300 k-points, spin-polarised): 74 s on 8 vCPUs (Intel Xeon).", "NumPy and SciPy, dipolar sum over the spin density: 10 s on 8 vCPUs (Intel Xeon).", "r²SCAN single point with force-theorem magnetic anisotropy, continued from the converged state, 2 runs (12 atoms, 300 k-points, spin-polarised): 15 min (2,400-point k-mesh for the non-self-consistent bands) and 29 min (8,100-point k-mesh for the non-self-consistent bands) on 8 vCPUs (Intel Xeon).", "Together these used 6.1 vCPU-hours."]}}